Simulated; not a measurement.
{"formula": "CuCl2", "space_group": "C2/m", "property": "relaxed structure and ground state", "method": {"name": "revPBE+D3", "program": "dft", "in_general": "The crystal is relaxed with density functional theory in a plane-wave PAW code, using revPBE+D3, with spin. That is revPBE, a GGA functional, with the D3(BJ) correction for dispersion forces. DFT starts from a learned potential's guess (PET-MAD or PET-OMat) where that lies near the starting structure, and from the starting structure too where the guess goes far. A few collinear magnetic orders are tried wherever a moment survives, and the relaxation keeps the starting symmetry unless such an order lowers it. All this is at 0 K, for perfectly ordered crystals, without zero-point energy, spin–orbit coupling or a Hubbard U."}, "caution": "Some of these results are doubtful; see the notes after them.", "structure": {"cell": {"a": 6.76, "b": 3.301, "c": 6.527, "beta": 120.72}, "sites": [["Cu", "2a", 0, 0, 0], ["Cl", "4i", 0.2636, 0, 0.7549]], "relaxed_in": "revPBE+D3", "starting_structure": "a measured one from the Crystallography Open Database", "before_relaxation": {"space_group": "C2/m", "cell": {"a": 6.904, "b": 3.299, "c": 6.635, "beta": 119.5}, "sites": [["Cu", "2a", 0, 0, 0], ["Cl", "4i", 0.2754, 0, 0.7706]]}}, "values": {"volume_Å3_per_atom": 20.87, "density_g_per_cm3": 3.57, "formation_energy_eV_per_atom": -0.507, "band_gap_eV": 0.53, "least_direct_gap_eV": 0.59, "magnetic_order": "antiferromagnetic", "net_spin_moment_μB_per_formula_unit": 0.0, "largest_atomic_spin_moment_μB": 0.48}, "measured": ["Measured at an unlisted temperature: a = 6.904 Å, b = 3.299 Å, c = 6.635 Å and β = 119.50° (Burns and Hawthorne, American Mineralogist 78, 187, 1993; COD 9001506). The relaxed volume is 4.8% smaller. In the measured cell, the relaxed fractional coordinates put every atom within 0.10 Å of its measured place."], "notes_on_the_results": {"notes": ["Relaxed CuCl₂: space group C2/m, 3 atoms in the primitive cell, 20.87 Å³ per atom, 3.57 g/cm³", "Neighbours: Cu has 6 Cl (4 at 2.29 and 2 at 2.94 Å). Cl has 3 Cu (2 at 2.29 and 1 at 2.94 Å, the nearest two 92° apart). The shortest Cu–Cu distance is 3.30 Å.", "The strongest bonds, judged by their lengths, form chains, and the shortest contact between those is Cu–Cl at 2.94 Å.", "Formation energy: −0.507 eV per atom, from fcc Cu (space group Fm-3m) and Cl₂ molecules.", "Magnetism: antiferromagnetic, with no net moment. Spins are opposed in half of the Cu–Cu pairs at 3.30 Å and in 1/4 at 3.76 Å. The spins form (111) layers 2.3 Å apart, two up and two down. The moments within atomic spheres, whose radii are about 0.4 of each atom's shortest bond and so grow with it, are Cu ±0.48; Cl ±0.16 and 0.00 μB.", "This is the lowest state found from 11 collinear starts. On the structure relaxed from parallel spins, rougher runs with fewer k-points give the states these energies in meV per Cu, by the share of Cu–Cu pairs that are opposed: this order (half at 3.32 Å, 1/4 at 3.74 Å and 3/4 at 5.90 Å), −24; half at 3.32 Å, 3/4 at 3.74 Å and 1/4 at 5.90 Å, −21; half at 3.32 Å, 1/4 at 3.74 Å and 1/4 at 5.90 Å, −16.3; none at 3.32 Å, none at 3.74 Å and all at 5.90 Å, −9.9; parallel, 0; all at 3.32 Å, half at 3.74 Å and half at 5.90 Å, +4.3. With each relaxed and with the full k-points, this state lies 28 meV per Cu below parallel spins. The list leaves out further states, from −9.8 up.", "This order shifts atoms by up to 0.01 Å, which is averaged out in the structure above.", "Band gap (revPBE+D3): 0.53 eV, indirect. The least direct gap is 0.59 eV. That is in the zone of the magnetic cell, which is 4 times as large as the crystal's primitive cell and folds its bands."]}, "run_times": {"this_calculation": ["revPBE+D3 single point, 16 runs: from 4 s (3 atoms, 192 k-points, light settings) to 12 s (3 atoms, 648 k-points, spin-polarised) on 4 vCPUs, summing to 1.9 min.", "revPBE+D3 relaxation, 2 runs (3 atoms, spin-polarised): 11 s (576 k-points, 2 steps) and 13 s (324 k-points, 7 steps) on 4 vCPUs (Intel Xeon).", "revPBE+D3 relaxation, 3 runs (spin-polarised): from 8 s (6 atoms, 384 k-points, 6 steps) to 9 s (12 atoms, 192 k-points, 2 steps) on 16 vCPUs (AMD EPYC), summing to 26 s.", "revPBE+D3 single point with band energies, 2 runs (12 atoms, 192 k-points, spin-polarised): 20 s (bands at 47 k-points) and 36 s (bands at 250 k-points) on 16 vCPUs.", "s-dftd3, D3 dispersion energies at several volumes (3 atoms): 1 s on 4 vCPUs (Intel Xeon).", "Together these used 31 vCPU-minutes."]}}